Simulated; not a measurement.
{"formula": "BaGaF5", "space_group": "P2_1", "property": "Bader charges", "method": {"name": "r²SCAN, with Bader's analysis of the density", "program": "our DFT code", "known_error": "In our tests on over 100 crystals, our DFT code's and VASP's mean charges of an element differed by 0.01 e in the median, and by about 0.3 e at most, in perchlorates, where our DFT code's match a calculation with all the electrons."}, "notes": ["A Bader charge is not an oxidation state: in a salt it's usually smaller, and in an alloy it also counts how the atoms share the space.", "Our own script averages the atoms' charges, and gives any maximum of the density on a bond between two like atoms of a non-metal or metalloid to those atoms.", "The remaining notes are on the crystal's structure and ground state.", "The gap of a halide in r²SCAN is typically 25 to 35% too narrow, by our tests."], "structure": {"cell": {"a": 5.402, "b": 9.664, "c": 7.544, "beta": 91.33}, "sites": [["Ba", "2a", 0.0168, 0, 0.3872], ["Ba", "2a", 0.4773, 0.6568, 0.1383], ["Ga", "2a", 0.0226, 0.368, 0.0768], ["Ga", "2a", 0.4683, 0.7631, 0.6277], ["F", "2a", 0.0186, 0.2355, 0.8958], ["F", "2a", 0.0789, 0.4842, 0.2676], ["F", "2a", 0.1799, 0.7415, 0.7888], ["F", "2a", 0.2325, 0.4721, 0.9357], ["F", "2a", 0.2434, 0.7506, 0.4345], ["F", "2a", 0.2568, 0.9488, 0.028], ["F", "2a", 0.2701, 0.267, 0.5303], ["F", "2a", 0.3134, 0.2611, 0.1662], ["F", "2a", 0.4101, 0.9494, 0.6499], ["F", "2a", 0.4823, 0.572, 0.6454]], "relaxed_in": "r²SCAN", "starting_structure": "a guess, made by putting other elements into another crystal's structure, and relaxing or resizing it with learned potentials"}, "values": {"mean_charges_e": {"Ba": 1.77, "Ga": 2.19, "F": -0.79}, "mean_basin_volumes_Å3": {"Ba": 23.9, "Ga": 6.4, "F": 13.6}}, "ground_state": {"method": "r²SCAN", "program": "our DFT code", "energy_above_hull_meV_per_atom": 13, "magnetic_order": "none"}, "notes_on_the_results": {"notes": ["The remaining notes are on the crystal's structure and ground state.", "The crystal lies 13 meV per atom above another structure of this formula, a measured one (COD 1529817) in space group P2_12_12_1."]}, "run_times": {"this_property": ["Our DFT code, r²SCAN single point with Bader charges (28 atoms, 96 k-points): 14 s on 16 vCPUs (AMD EPYC)."]}}